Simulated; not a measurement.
{"formula": "K3AuSe13", "space_group": "P2/c", "property": "band gap", "method": {"name": "HSE06, without phonons or spin–orbit coupling, but for the values that name the coupling", "program": "dft", "known_error": "In our tests on 150 semiconductors to which it gave 1 to 4 eV, HSE06 missed the measured gap by 0.3 eV on average, and was up to about 1 eV too narrow in ionic ones."}, "notes": ["HSE06's band edges were sought on its k-mesh, at points where the ground state's bands lie at or near their edges, and where its own levels pointed to a narrower gap. So a place that symmetry doesn't fix is usually taken from those bands, and is only rough.", "The change that spin–orbit coupling makes to the gap is from HSE06 made self-consistent with it.", "Coordinates of k are in the reciprocal axes of the conventional cell."], "values": {"band_gap_eV": 1.38, "gap_type": "indirect", "valence_top_at": "near k = (0.5, 0.1, 0)", "conduction_bottom_at": "zone-boundary point k = (0.5, 0.5, 0)", "least_direct_gap_eV": 1.5, "least_direct_gap_at": "near k = (0.5, 0.24, 0)", "band_gap_with_spin_orbit_eV": 1.38, "least_direct_gap_with_spin_orbit_eV": 1.51}, "structure": {"cell": {"a": 14.869, "b": 4.859, "c": 13.544, "beta": 94.07}, "sites": [["K", "2e", 0, 0.3277, 0.25], ["K", "4g", 0.2778, 0.299, 0.1615], ["Au", "2b", 0.5, 0.5, 0], ["Se", "2f", 0.5, 0.9052, 0.25], ["Se", "4g", 0.0684, 0.1737, 0.5834], ["Se", "4g", 0.1447, 0.422, 0.4638], ["Se", "4g", 0.1517, 0.1959, 0.7377], ["Se", "4g", 0.2648, 0.1307, 0.4198], ["Se", "4g", 0.3786, 0.1881, 0.5489], ["Se", "4g", 0.4113, 0.3889, 0.8411]], "relaxed_in": "r²SCAN+rVV10", "starting_structure": "a measured one from the Crystallography Open Database"}, "ground_state": {"method": "r²SCAN+rVV10", "program": "dft", "energy_above_hull_meV_per_atom": 0, "band_gap_eV": 0.88, "band_gap_with_spin_orbit_eV": 0.88, "magnetic_order": "none"}, "run_times": {"this_property": ["HSE06 single point with band energies, 2 runs (34 atoms): 59 s (4 k-points, bands at 3 k-points) and 64 s (6 k-points, bands at 9 k-points) on 32 vCPUs.", "HSE06+SOC single point with band energies (34 atoms, 4 k-points, bands at 3 k-points): 7.8 min on 32 vCPUs (Intel Xeon).", "Together these used 5.3 vCPU-hours."]}}